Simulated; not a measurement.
{"formula": "Ta2PtCu", "space_group": "Pmm2", "property": "optical response and colour of a metal", "method": {"name": "r²SCAN", "program": "dft", "known_error": "In our tests on 21 metals, its reflectance near 633 nm missed the measured one by 4 percentage points in the median, but by 19 to 28 in copper, TiN and AuAl₂, and in an earlier test by 38 in VN."}, "notes": ["The spectrum is that of independent particles, without local fields or spin–orbit coupling. The free electrons' damping isn't calculated, but taken as 0.1 eV. The transitions between bands are smeared by 0.1 eV, and their lifetimes, which would smooth peaks and dips, are left out.", "A reflectance is a flat surface's at normal incidence, and the colour is that of its mirror reflection in daylight. They and ε are means over polarisations. The film is free-standing and has that mean ε, and the sunlight is AM1.5G. The sphere is far smaller than the wavelength, and a value for a range is a mean over photon energy. The dip is the lowest clear local minimum from 390 to 750 nm, and its place is only rough.", "r²SCAN puts the filled d bands of Cu too high, so any transitions from them begin too low, in a true metal by some tenths of an eV.", "The lowest plasmon is taken as the first energy at which ε₁ rises through zero with an ε₂ under 2, or under 5 if that zero is sharp. The strongest peak of energy loss can lie far higher. Over 8 eV ε₁ often grazes zero, so the plasmon can be many eV wide, and another zero could have counted. Its energy hasn't been tested against measurement."], "structure": {"cell": {"a": 3.141, "b": 3.421, "c": 5.887}, "sites": [["Ta", "1a", 0, 0, 0], ["Ta", "1d", 0.5, 0.5, 0.2945], ["Pt", "1a", 0, 0, 0.5371], ["Cu", "1d", 0.5, 0.5, 0.774]], "relaxed_in": "r²SCAN", "starting_structure": "a calculated one from the Alexandria database"}, "values": {"unscreened_plasma_energy_of_free_electrons_eV": 3.38, "least_unscreened_plasma_energy_over_polarisations_eV": 2.51, "polarisation_of_plasmon_and_onset": "along b", "lowest_plasmon_eV": 16.86, "interband_onset_eV": null, "reflectance_percent": {"450 nm": 53, "550 nm": 50, "633 nm": 50, "650 nm": 50}, "permittivity_at_633_nm": {"ε1": 8.3, "ε2": 22}, "dip_in_reflectance": {"wavelength_nm": 500, "reflectance_percent": 49}, "interband_ε2": {"0.5 eV": 63, "0.75 eV": 44, "1 eV": 29, "1.25 eV": 29, "1.5 eV": 23, "2 eV": 22, "3 eV": 21, "5 eV": 14}, "colour_CIELAB": {"L*": 76, "a*": 2, "b*": -2, "C*": 3}, "sunlight_absorbed_by_an_opaque_piece_percent": 45, "daylight_through_a_10_nm_film_percent": 22, "width_of_hyperbolic_range_eV": 0.0, "absorption_of_a_small_sphere_in_water_um2_per_um3": {"400 to 700 nm": 10, "700 to 1350 nm": 5.0}, "mean_interband_ε2_from_800_to_2500_nm": 35}, "ground_state": {"method": "r²SCAN", "program": "dft", "energy_above_hull_meV_per_atom": 87, "magnetic_order": "none"}, "notes_on_the_results": {"notes": ["The free electrons' plasma energy is 3.38 eV (3.5 along a, 3.9 along b and 2.5 along c). The plasmon is given for light polarised along b, where the crystal conducts best. That polarisation's ε₁ first rises through zero at 1.35 eV, but with an ε₂ of 21 that is too damped to count as a plasmon. The lowest zero that is sharp, or has little loss, is the plasmon at 16.86 eV.", "For light polarised along b, the ε₂ of the transitions between bands is already over 1 at 0.3 eV, the lowest energy that is looked at, so no onset is given. A clear window, in which it stays under 1 just above the plasmon, is looked for only where the plasmon lies under 5 eV.", "At 633 nm, depending on the polarisation, it reflects 50% along a, 56% along b and 46% along c, a contrast of 10 points.", "The absorption of a small sphere of it in water has no strong, clear peak between 0.5 and 5 eV, but rises to 39 μm² per μm³ by 5 eV. The sphere's plasmon needs ε₁ near −3.5 and a small ε₂.", "From 3.13 eV to 4.93 eV, ε₁ is negative for one polarisation and positive for another, and that is the widest of several such stretches. But to count as hyperbolic it has to be larger in size than ε₂ in both, and no such range is 0.05 eV wide. Within that stretch it comes nearest at 3.60 eV, where ε is −4.6 + 16i along a, 0.19 + 11i along b and 4.8 + 18i along c."]}, "run_times": {"this_property": ["r²SCAN single point with independent-particle optics (4 atoms, 900 k-points, 450-point k-mesh for the optics, 68 bands, k·p interpolation between the k-points): 85 s on 4 vCPUs (Intel Xeon)."]}}